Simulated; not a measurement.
{"formula": "Sc9MgIn2", "space_group": "P4/mmm", "property": "plasma frequency and Fermi velocity", "method": {"name": "r²SCAN", "program": "The DFT code and BoltzTraP2 26.3.1", "known_error": "In our tests on 28 metals, its plasma frequencies missed the measured ones by 13% in the median and were mostly too high, most of all in the magnets Fe and FeSn, at 1.7 and 2.6 times the measured."}, "notes": ["BoltzTraP2 interpolated the bands from 484 irreducible k-points. The sums over the Fermi surface are at 300 K, without spin–orbit coupling. The plasma frequency is Drude's, unscreened. All electrons are taken to have one mean free path λ, which isn't calculated. Correlations that make electrons heavier are left out.", "These are the figures of the magnetic order that is given, and can change much with that order.", "The remaining notes are on the crystal's structure and ground state.", "r²SCAN can give a metal moments that are too large, or that the real one lacks, and can choose the wrong order."], "values": {"plasma_frequency_eV": 2.51, "rms_fermi_velocity_1e5_m_per_s": 2.76, "resistivity_times_mean_free_path_1e-16_ohm_m2": 23.7, "lowest_plasma_frequency_eV": 2.08, "highest_plasma_frequency_eV": 2.7, "resistivity_times_mean_free_path_along_best_axis_1e-16_ohm_m2": 20.8, "resistivity_times_mean_free_path_along_worst_axis_1e-16_ohm_m2": 33.2, "spin_polarisation_of_current_percent": 18}, "structure": {"cell": {"a": 4.538, "c": 13.732}, "sites": [["Sc", "1a", 0, 0, 0], ["Sc", "2e", 0, 0.5, 0.5], ["Sc", "2g", 0, 0, 0.3364], ["Sc", "4i", 0, 0.5, 0.1715], ["Mg", "1c", 0.5, 0.5, 0], ["In", "2h", 0.5, 0.5, 0.335]], "relaxed_in": "r²SCAN", "starting_structure": "a calculated one from the Alexandria database"}, "ground_state": {"method": "r²SCAN", "program": "dft", "energy_above_hull_meV_per_atom": 33, "magnetic_order": "ferromagnetic"}, "notes_on_the_results": {"notes": ["The plasma frequency is 2.70 eV in the ab plane and 2.08 along c, with a root mean square of 2.51.", "The resistivity times λ is 20.8 × 10⁻¹⁶ Ω m² in the ab plane and 33.2 along c, with a harmonic mean of 23.7.", "The mean plasma frequency is 1.93 eV for the majority spin and 1.61 eV for the minority spin, which add in squares. In these sums the two spins have 0.60 and 0.15 states per eV and atom, with root-mean-square velocities of 2.37 and 3.97 × 10⁵ m/s. With one relaxation time, the current's spin polarisation is 18%, in favour of the majority spin."]}, "run_times": {"this_property": ["r²SCAN single point with band energies, 7 runs (12 atoms, 324 k-points, spin-polarised): from 22 s (bands at 40 k-points) to 49 s (bands at 484 k-points) on 16 vCPUs (AMD EPYC), summing to 4.2 min.", "BoltzTraP2, band interpolation and Boltzmann transport, 4 runs (12 atoms, 21 bands): from 4 s (40 irreducible k-points) to 8 s (484 irreducible k-points) on 4 vCPUs (AMD EPYC), summing to 21 s.", "Together these used 68 vCPU-minutes."]}}